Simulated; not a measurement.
{"formula": "Ca3Pd7Ga4", "space_group": "C2/m", "property": "orbital make-up of the electronic states", "method": {"name": "r²SCAN, with Löwdin's projections of the states", "program": "our DFT code", "known_error": "In our tests on 61 crystals, our DFT code and VASP agreed within 0.05 eV on a centre and 1 point on a share nine times in ten, but another choice of orbitals often changes a share by 10 to 60% of itself, and typically moves a centre by 0.1 eV, or by 0.3 for an early metal's d and 0.7 for a metal's p."}, "notes": ["Our DFT code projects the states on free atoms' orbitals, made orthogonal by Löwdin's method, and our own script averages over energy, so counts and shares are approximate.", "A shell's centre is the mean energy of the middle 80% of its filled states, over all its element's atoms, and its marks are the means around their 10% and 90% points. Its count includes its share of the bonds, so a formally empty shell has one too.", "Energies are from the Fermi level, and states are counted down to −12 eV, or −17 for Ga 4s and Ga 4p. A shell may have gaps between its marks, so its centre is a mean and needn't be a level. Weight in a distant band can pull a mark far out, and the centre too.", "Densities of states are of both spins, and are converged to about 5%, except beside narrow peaks and in dips. Those at the Fermi level are averaged over about 0.1 eV, so beside a steep edge they take in its tail.", "The rest of the states lies in shells that aren't named, such as most elements' outer s, or in no orbital, as between the atoms. Most metals' empty p shells aren't projected on, so their neighbours' counts and shares take in part of that weight.", "The empty d shell of Ca is projected on for the shares, and not for the counts.", "The d shell of Ca is wide enough to take in part of the neighbours' states, so its weight at the Fermi level can be too high."], "structure": {"cell": {"a": 15.701, "b": 4.136, "c": 9.505, "beta": 125.66}, "sites": [["Ca", "2a", 0, 0, 0], ["Ca", "4i", 0.3291, 0, 0.3321], ["Pd", "2c", 0, 0, 0.5], ["Pd", "4i", 0.1611, 0, 0.4229], ["Pd", "4i", 0.3076, 0, 0.9617], ["Pd", "4i", 0.4931, 0, 0.7199], ["Ga", "4i", 0.112, 0, 0.8353], ["Ga", "4i", 0.3342, 0, 0.7227]], "relaxed_in": "r²SCAN", "starting_structure": "a calculated one from the Alexandria database"}, "values": {"filled_shells": {"Pd 4d": {"electrons_per_atom": 9.4, "centre_eV": -3.19, "lower_mark_eV": -4.5, "upper_mark_eV": -1.8}, "Ga 4s": {"electrons_per_atom": 1.4, "centre_eV": -6.62, "lower_mark_eV": -8.2, "upper_mark_eV": -1.5}, "Ga 4p": {"electrons_per_atom": 2.3, "centre_eV": -2.94, "lower_mark_eV": -4.9, "upper_mark_eV": -0.5}}, "states_at_the_fermi_level_per_eV_per_atom": 0.27, "mean_states_per_eV_per_atom_in_ranges_from_the_fermi_level": {"−1.5 to 0 eV": 0.37, "−0.3 to 0 eV": 0.28, "0 to 0.3 eV": 0.36, "0 to 1.5 eV": 0.44}, "shares_at_the_fermi_level_percent": {"Ga 4p": 40, "Pd 4d": 27, "Ca 3d": 14, "Ga 4s": 5, "the rest": 14}, "states_at_the_fermi_level_per_eV_per_atom_of_its_element": {"Ca 3d": 0.18, "Pd 4d": 0.14, "Ga 4s": 0.047, "Ga 4p": 0.38}}, "ground_state": {"method": "r²SCAN", "program": "our DFT code", "energy_above_hull_meV_per_atom": 37, "magnetic_order": "none"}, "notes_on_the_results": {"notes": ["Within 1.5 eV of the Fermi level the density of states, per eV and atom and averaged over about 0.1 eV, is highest (0.53) at the upper end of that range. Within 1.5 eV of the Fermi level it is lowest (0.26) at −0.05 eV."]}, "run_times": {"this_property": ["Our DFT code, r²SCAN single point with density of states, 2 runs (14 atoms, 9×9×9 k-mesh, 17×17×17 k-mesh for the density of states): 2.8 to 3.3 min each on 16 vCPUs (AMD EPYC).", "Of these, the runs added for the analysis of the shells (methods run: r²SCAN) used 45 vCPU-minutes.", "Of these, the runs added for the analysis of the Fermi level (methods run: r²SCAN) used 52 vCPU-minutes.", "A calculation may also rest on runs that weren't added for it."]}}